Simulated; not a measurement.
{"formula": "Mg14ZnMnO16", "space_group": "P4/mmm", "property": "refractive index and optical absorption", "method": {"name": "r²SCAN+U by independent particles, moved to HSE06's gap, without excitons, local fields, phonons or spin–orbit coupling", "program": "dft", "known_error": "We have no test on magnets, and in our tests on 54 other crystals with direct gaps over 1.2 eV, it missed the refractive index measured below the gap by 3% on average."}, "notes": ["In a magnet one shift for all transitions is crude, and those within an ion's own shell, which colour many such crystals, are missing.", "The onsets share the error of HSE06's gap. In our tests on eight chalcogenides of divalent manganese, HSE06 missed the measured gap by 0.3 eV on average, and was about 1 eV too narrow in the one oxide.", "The remaining notes are on the crystal's structure and ground state.", "In our tests on oxides of divalent Mn or Ni, the gap in r²SCAN with a U was mostly too narrow, by up to 1.8 eV.", "r²SCAN+U can choose the wrong magnetic order, or give one to a crystal that really has none."], "values": {"refractive_index_at_long_wavelengths": 1.74, "electronic_permittivity": 3.02, "refractive_index_at_589_nm": 1.76, "refractive_index_at_589_nm_by_polarisation": {"across c": 1.75, "along c": 1.76}, "birefringence_at_long_wavelengths": 0.009, "birefringence_at_589_nm": 0.01, "abbe_number": 56, "onset_of_direct_absorption_at_1_per_μm_eV": 5.43, "onset_above_band_gap_eV": 1.53, "onset_of_direct_absorption_at_10_per_μm_eV": 6.5, "direct_absorption_at_589_nm_per_μm": 0, "efficiency_of_an_ideal_solar_cell_0.5_μm_thick_by_direct_absorption_percent": 0.0}, "structure": {"cell": {"a": 8.456, "c": 4.228}, "sites": [["Mg", "2e", 0, 0.5, 0.5], ["Mg", "4k", 0.2488, 0.2488, 0.5], ["Mg", "4l", 0.2497, 0, 0], ["Mg", "4n", 0.2477, 0.5, 0], ["Zn", "1b", 0, 0, 0.5], ["Mn", "1d", 0.5, 0.5, 0.5], ["O", "1a", 0, 0, 0], ["O", "1c", 0.5, 0.5, 0], ["O", "2f", 0, 0.5, 0], ["O", "4j", 0.2499, 0.2499, 0], ["O", "4m", 0.2519, 0, 0.5], ["O", "4o", 0.2427, 0.5, 0.5]], "relaxed_in": "r²SCAN+U (U = 1.7 eV on Mn)", "starting_structure": "a calculated one from the Materials Project"}, "ground_state": {"method": "r²SCAN+U", "program": "dft", "energy_above_hull_meV_per_atom": 13, "magnetic_order": "antiferromagnetic"}, "notes_on_the_results": {"notes": ["Every transition is moved up by 0.86 eV, which makes the least direct gap 4.16 eV, as in HSE06. The band gap in HSE06 is 3.90 eV, and without phonons nothing is absorbed between the two. The calculated cell, of 64 atoms, is nearly 32 copies of a smaller one, whose bands it folds together, so the least direct gap here may be an indirect gap of that smaller cell.", "The transition across r²SCAN+U's least direct gap is forbidden or nearly so: its Kane energy 2|p|²/m is under 0.01 eV. The first transition at that point whose mean Kane energy is 1 eV or more lies 1.89 eV higher.", "Direct absorption that is under 1 per μm, but can still matter in a thick piece, begins at the least direct gap of 4.16 eV.", "Some polarisation reaches 1 per μm at 5.41 eV, and each has done so by 5.86 eV. But they don't all reach it at once until 6.03 eV. By axis, it is first reached at 5.42 eV across c and 5.86 eV along c.", "Up to 11 eV, the mean ε₂, smoothed by 0.1 eV, has a peak of 3.1 at 10.7 eV."]}, "run_times": {"this_property": ["HSE06 single point with band energies (64 atoms, 6 k-points, bands at 4 k-points, spin-polarised): 52 s on 32 vCPUs (Intel Xeon).", "r²SCAN+U single point with independent-particle optics (64 atoms, 90 k-points, 423 bands, k·p interpolation between the k-points, spin-polarised): 4.0 min on 16 vCPUs (AMD EPYC).", "r²SCAN+U single point with independent-particle optics (64 atoms, 90 k-points, 1 k-point for the optics, 98 empty bands, spin-polarised): 79 s on 16 vCPUs (AMD EPYC).", "Together these used 1.9 vCPU-hours."]}}